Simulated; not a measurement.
{"formula": "Ni5SnS", "space_group": "P4/mmm", "property": "plasma frequency and Fermi velocity", "method": {"name": "r²SCAN", "program": "The DFT code and BoltzTraP2 26.3.1", "known_error": "In our tests on 28 metals, its plasma frequencies missed the measured ones by 13% in the median and were mostly too high, most of all in the magnets Fe and FeSn, at 1.7 and 2.6 times the measured."}, "notes": ["BoltzTraP2 interpolated the bands from 1430 irreducible k-points. The sums over the Fermi surface are at 300 K, without spin–orbit coupling. The plasma frequency is Drude's, unscreened. All electrons are taken to have one mean free path λ, which isn't calculated. Correlations that make electrons heavier are left out.", "These are the figures of the magnetic order that is given, and can change much with that order."], "caution": "The crystal's structure or ground state is in some doubt; see the notes after the results.", "values": {"plasma_frequency_eV": 3.95, "rms_fermi_velocity_1e5_m_per_s": 3.49, "resistivity_times_mean_free_path_1e-16_ohm_m2": 12.3, "lowest_plasma_frequency_eV": 3.76, "highest_plasma_frequency_eV": 4.04, "resistivity_times_mean_free_path_along_best_axis_1e-16_ohm_m2": 11.3, "resistivity_times_mean_free_path_along_worst_axis_1e-16_ohm_m2": 14.8, "spin_polarisation_of_current_percent": 18}, "structure": {"cell": {"a": 3.681, "c": 6.309}, "sites": [["Ni", "1a", 0, 0, 0], ["Ni", "4i", 0, 0.5, 0.2974], ["Sn", "1c", 0.5, 0.5, 0], ["S", "1b", 0, 0, 0.5]], "relaxed_in": "r²SCAN", "starting_structure": "a calculated one from the Alexandria database"}, "ground_state": {"method": "r²SCAN", "program": "dft", "energy_above_hull_meV_per_atom": 38, "magnetic_order": "ferromagnetic", "kind_of_order_is_decided_in_this_method": false}, "notes_on_the_results": {"notes": ["The plasma frequency is 4.04 eV in the ab plane and 3.76 along c, with a root mean square of 3.95.", "The resistivity times λ is 11.3 × 10⁻¹⁶ Ω m² in the ab plane and 14.8 along c, with a harmonic mean of 12.3.", "The mean plasma frequency is 3.03 eV for the majority spin and 2.52 eV for the minority spin, which add in squares. In these sums the two spins have 0.29 and 0.31 states per eV and atom, with root-mean-square velocities of 3.88 and 3.09 × 10⁵ m/s. With one relaxation time, the current's spin polarisation is 18%, in favour of the majority spin.", "The remaining notes are on the crystal's structure and ground state.", "The magnetic order is undecided, since the lowest states are too close to rank with confidence. DFT often gives a metal weak moments that the real one lacks, so this one's may not be real."]}, "run_times": {"this_property": ["r²SCAN single point with band energies, 9 runs (7 atoms, 1,024 k-points, spin-polarised): from 9 s (bands at 90 k-points) to 21 s (bands at 320 k-points) on 16 vCPUs (AMD EPYC), summing to 2.5 min.", "BoltzTraP2, band interpolation and Boltzmann transport, 4 runs (7 atoms): from 8 s (12 bands, 220 irreducible k-points) to 22 s (13 bands, 1,430 irreducible k-points) on 4 vCPUs (AMD EPYC), summing to 54 s.", "Together these used 43 vCPU-minutes."]}}